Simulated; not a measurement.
{"formula": "C13H21NO2", "space_group": "P-1", "property": "band gap", "method": {"name": "HSE06, without phonons or spin–orbit coupling, but for the values that name the coupling", "program": "dft", "known_error": "In our tests on crystals of molecules or rare-gas atoms, HSE06's gap was 2 to 4.6 eV narrower than our G₀W₀'s and 3.8 narrower than one measured band gap, though 0.3 above one edge of absorption."}, "notes": ["Coordinates of k are in the reciprocal axes of the conventional cell."], "values": {"band_gap_eV": 5.51, "gap_type": "direct", "valence_top_at": "zone-boundary point k = (0.5, −0.5, 0)", "conduction_bottom_at": "zone-boundary point k = (0.5, −0.5, 0)", "least_direct_gap_eV": 5.51, "band_gap_with_spin_orbit_eV": 5.51}, "structure": {"cell": {"a": 5.686, "b": 7.427, "c": 14.694, "alpha": 96.86, "beta": 90.53, "gamma": 103.53}, "sites": [["C", "2i", 0.0028, 0.4519, 0.1411], ["C", "2i", 0.0581, 0.9848, 0.6318], ["C", "2i", 0.0522, 0.5331, 0.7571], ["C", "2i", 0.0752, 0.0106, 0.187], ["C", "2i", 0.1258, 0.5877, 0.404], ["C", "2i", 0.1584, 0.0814, 0.7936], ["C", "2i", 0.1648, 0.5833, 0.3016], ["C", "2i", 0.2069, 0.666, 0.9198], ["C", "2i", 0.2231, 0.0768, 0.702], ["C", "2i", 0.1754, 0.1059, 0.3481], ["C", "2i", 0.241, 0.1043, 0.2572], ["C", "2i", 0.3449, 0.1893, 0.8657], ["C", "2i", 0.3469, 0.697, 0.4626], ["H", "2i", 0.0299, 0.3527, 0.5789], ["H", "2i", 0.1133, 0.9826, 0.5613], ["H", "2i", 0.0461, 0.5916, 0.1189], ["H", "2i", 0.077, 0.4442, 0.4206], ["H", "2i", 0.1027, 0.6733, 0.7361], ["H", "2i", 0.132, 0.01, 0.1169], ["H", "2i", 0.1136, 0.1984, 0.9778], ["H", "2i", 0.1634, 0.3966, 0.1296], ["H", "2i", 0.2086, 0.4721, 0.7455], ["H", "2i", 0.206, 0.726, 0.2834], ["H", "2i", 0.2501, 0.02, 0.9689], ["H", "2i", 0.316, 0.6922, 0.5357], ["H", "2i", 0.3237, 0.5269, 0.2849], ["H", "2i", 0.304, 0.1789, 0.4028], ["H", "2i", 0.4048, 0.1464, 0.6859], ["H", "2i", 0.3795, 0.3393, 0.8614], ["H", "2i", 0.3931, 0.8439, 0.4511], ["H", "2i", 0.4091, 0.2379, 1.0097], ["H", "2i", 0.4204, 0.1774, 0.24], ["H", "2i", 0.5047, 0.6399, 0.4461], ["H", "2i", 0.5169, 0.1495, 0.8553], ["O", "2i", 0.1649, 0.7817, 0.9854], ["O", "2i", 0.416, 0.645, 0.9037], ["N", "2i", 0.2747, 0.1597, 0.9603]], "relaxed_in": "r²SCAN+rVV10", "starting_structure": "a measured one from the Crystallography Open Database"}, "ground_state": {"method": "r²SCAN+rVV10", "program": "dft", "energy_above_hull_meV_per_atom": 86, "band_gap_eV": 4.48, "magnetic_order": "none"}, "notes_on_the_results": {"notes": ["The valence bands are as high at the zone-boundary point k = (0.5, 0, 0), to within 0.01 eV.", "Spin–orbit coupling doesn't change the gap in r²SCAN on this structure, and so is taken not to change HSE06's.", "The remaining notes are on the crystal's structure and ground state.", "Its volume ends 7% smaller than in the measured structure from which it began. The calculation leaves out thermal and zero-point expansion."]}, "run_times": {"this_property": ["HSE06 single point with band energies (74 atoms, 12 k-points, bands at 7 k-points): 36 s on 32 vCPUs (Intel Xeon).", "r²SCAN single point, 2 runs (74 atoms): 8 s (18 k-points) and 19 s (72 k-points) on 16 vCPUs (AMD EPYC).", "r²SCAN single point with band energies, 3 runs (74 atoms, 18 k-points): from 13 s (bands at 15 k-points) to 29 s (bands at 82 k-points) on 16 vCPUs (AMD EPYC), summing to 61 s.", "r²SCAN+SOC single point with band energies (74 atoms, 18 k-points, with a search for the band edges over many further k-points): 27 s on 16 vCPUs (AMD EPYC).", "Together these used 50 vCPU-minutes.", "Of these, the runs added for a study of the band edges with spin–orbit coupling (methods run: r²SCAN, r²SCAN+SOC) used 31 vCPU-minutes.", "A calculation may also rest on runs that weren't added for it."]}}